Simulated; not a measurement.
{"formula": "LaOCl", "space_group": "P4/nmm", "property": "the gap, split-off energies, and Rashba and valley splittings of an insulator", "method": {"name": "a study of the band edges with spin–orbit coupling, starting from the crystal as relaxed in r²SCAN", "program": "dft", "settings": {"functional": "r2SCAN"}, "run_in": "r²SCAN with spin–orbit coupling", "as_run": ["The DFT code calculated the crystal again in r²SCAN with spin–orbit coupling, self-consistently and with no atom moved."], "in_general": "The DFT code finds the band edges self-consistently with spin–orbit coupling, on the ground state's structure. A Rashba or other linear coefficient is half the slope at which the spins' branches part, from where time reversal joins them. In r²SCAN, split-off energies lie typically 5% under the measurements in Carrier and Wei (arXiv:cond-mat/0403409). One giant Rashba splitting matches Sakano's photoemission (arXiv:1205.3005). The gaps are too narrow. The DFT code gives the levels and spins. Our own scripts take their differences and slopes, and take the crystal field out of a split-off energy by Hopfield's model."}, "notes": ["The DFT code calculated the crystal again in r²SCAN with spin–orbit coupling, self-consistently and with no atom moved.", "The crystal has an inversion, which with time reversal keeps every level twofold, so no band's spins are split."], "structure": {"origin_choice": 2, "cell": {"a": 4.119, "c": 6.947}, "sites": [["La", "2c", 0.25, 0.25, 0.1744], ["O", "2a", 0.75, 0.25, 0], ["Cl", "2c", 0.25, 0.25, 0.6317]], "relaxed_in": "r²SCAN", "starting_structure": "a measured one from the Crystallography Open Database"}, "values": {"band_gap_with_spin–orbit_coupling_in_r²SCAN_in_eV": 4.52, "split-off_energy_of_the_valence_edge_in_r²SCAN_in_eV": null, "spin_splitting_at_the_valence_edge_in_r²SCAN_in_meV": 0, "linear_coefficient_of_the_valence_edge's_spin_splitting_in_r²SCAN_in_eV_Å": 0, "share_of_Rashba's_pattern_in_the_valence_edge's_spins_in_r²SCAN_in_%": 0, "share_of_the_valence_edge's_spins_on_one_axis_in_r²SCAN_in_%": null, "overall_share_of_the_valence_edge's_spins_on_one_axis_in_r²SCAN_in_%": null, "split-off_energy_of_the_conduction_edge_in_r²SCAN_in_eV": null, "spin_splitting_at_the_conduction_edge_in_r²SCAN_in_meV": 0, "linear_coefficient_of_the_conduction_edge's_spin_splitting_in_r²SCAN_in_eV_Å": 0, "share_of_Rashba's_pattern_in_the_conduction_edge's_spins_in_r²SCAN_in_%": 0, "share_of_the_conduction_edge's_spins_on_one_axis_in_r²SCAN_in_%": null, "overall_share_of_the_conduction_edge's_spins_on_one_axis_in_r²SCAN_in_%": null, "valley_splitting_of_the_valence_edge_in_r²SCAN_in_meV": 0}, "notes_on_the_results": {"notes": ["Band gap with the coupling: 4.52 eV, direct, at Γ, against 4.56 eV without it.", "Without the coupling, neither edge is a threefold level that lies clear of the other bands, so no split-off energy is given."]}, "run_times": {"this_calculation": ["r²SCAN+SOC single point with band energies (6 atoms, 72 k-points, with a search for the band edges over many further k-points): 7 s on 16 vCPUs (AMD EPYC)."]}}